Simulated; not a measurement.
{"formula": "Ba2La4As3O2", "space_group": "I4/mmm", "property": "electric field gradients and quadrupole couplings", "method": {"name": "r²SCAN+rVV10", "program": "dft", "known_error": "In our tests on 74 crystals, 83 quadrupole couplings of various elements lay typically 10% from the measured ones, and within 25% four times in five, though small ones can be far off."}, "caution": "Some of these results are doubtful; see the notes after them.", "values": {"sites": null}, "structure": {"cell": {"a": 4.835, "c": 25.589}, "sites": [["Ba", "4e", 0, 0, 0.3008], ["La", "8g", 0, 0.5, 0.077], ["As", "2a", 0, 0, 0], ["As", "4e", 0, 0, 0.1654], ["O", "4e", 0, 0, 0.4039]], "relaxed_in": "r²SCAN+rVV10", "starting_structure": "a calculated one from the Alexandria database"}, "ground_state": {"method": "r²SCAN+rVV10", "program": "dft", "energy_above_hull_meV_per_atom": 39, "magnetic_order": "none"}, "notes_on_the_results": {"notes": ["The gradients are for atoms at rest. Vzz is the tensor's principal value of largest size, in 10²¹ V/m², and η its asymmetry. C_Q is the size of eQVzz/h, for ⁷⁵As, which has spin 3/2 and Q = +311 mb (Stone, IAEA, INDC(NDS)-0833, 2021). A site's number counts its element's sites in the structure's order. None is given as a value, since a gradient at As didn't settle.", "The gradient at As1 didn't settle, since its Vzz of about −0.14 changes by 0.04 on a coarser mesh of k-points.", "At As2, Vzz = −1.35 along c (towards a neighbouring Ba) and η = 0, so ⁷⁵As has C_Q = 10.2 MHz and its NQR line at 5.09 MHz.", "By Löwdin's projections, As2's p orbital along the axis of Vzz holds 1.34 electrons, and the two across it 1.33 each on average. These counts move charge from anions to cations, so they compare only between sites with like neighbours, and to about 0.03 electron. In our tests an imbalance of under 0.2 electron followed the gradient poorly.", "Vzz at other sites: Ba −10.5, La −12.9, O +0.08.", "At another element's site that isn't called unsure, a coarser mesh of k-points may change the gradient by up to a quarter, or by 0.04 × 10²¹ V/m² where it is small."]}, "run_times": {"this_property": ["r²SCAN+rVV10 single point with electric field gradients (11 atoms, 675 k-points): 14 s on 16 vCPUs (AMD EPYC).", "r²SCAN+rVV10 single point with electric field gradients (11 atoms, 288 k-points): 29 s on 4 vCPUs (AMD EPYC).", "r²SCAN+rVV10 single point (11 atoms, 288 k-points): 38 s on 4 vCPUs (AMD EPYC).", "Together these used 8.2 vCPU-minutes."]}}